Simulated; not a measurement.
{"formula": "Eu2InNbO6", "space_group": "P2_1/c", "property": "Mössbauer parameters", "of": {"nucleus": "151Eu"}, "method": {"name": "r²SCAN", "program": "dft", "known_error": "In our tests its isomer shifts missed 26 measured ones by 1.3 mm/s on average, of a range of 14."}, "notes": ["The parameters are for atoms at rest. Velocities are for the γ ray of 21.54 keV. The coupling is eQVzz, for the ground level's tabulated quadrupole moment Q of +903 mb (Stone, IAEA, INDC(NDS)-0833, 2021).", "The isomer shift is against EuF₃, from the density at the nucleus by a straight line that is fitted to the measured shifts of 26 sites. It spreads the shifts of Eu(II) about half as widely again as they are measured. For Eu(III) it has held only in oxides and a fluoride. Beside Cl and Br, r²SCAN left that ion partly divalent, and its shift 4 mm/s too low. We haven't compared this nucleus's calculated couplings with measured ones.", "Spin–orbit coupling is left out, which can move the gradients at and beside Eu and In. In our tests it moved some heavy elements' by next to nothing, and Bi's in Bi₂Se₃ by over half.", "The gradients are those of the magnetic state, whose order, uneven filling of the orbitals or slight distortion can give a site a gradient or an asymmetry that the structure's symmetry forbids.", "The remaining notes are on the crystal's structure and ground state.", "r²SCAN can make the volume of a compound of divalent Eu 5% too small.", "r²SCAN puts europium's filled 4f states too high, so the real gap may be much wider than r²SCAN's.", "r²SCAN can choose the wrong magnetic order, or give one to a crystal that really has none."], "caution": "The crystal's structure or ground state is in some doubt; see the notes after the results.", "structure": {"cell": {"a": 5.675, "b": 5.792, "c": 9.866, "beta": 125.07}, "sites": [["Eu", "4e", 0.2613, 0.046, 0.7493], ["In", "2a", 0, 0, 0], ["Nb", "2d", 0.5, 0, 0.5], ["O", "4e", 0.1722, 0.0241, 0.2595], ["O", "4e", 0.2613, 0.7003, 0.044], ["O", "4e", 0.3504, 0.2193, 0.0485]], "relaxed_in": "r²SCAN", "starting_structure": "a guess, made by putting other elements into another crystal's structure, and relaxing or resizing it with learned potentials"}, "values": {"sites": {"Eu": {"isomer_shift_mm_per_s": -11.2, "quadrupole_coupling_mm_per_s": -12.97, "Vzz_1e21_V_per_m2": -10.3, "asymmetry": 0.14, "Vzz_axis": "at 50° to its shortest bond (to O)"}}}, "ground_state": {"method": "r²SCAN", "program": "dft", "energy_above_hull_meV_per_atom": 9, "magnetic_order": "ferromagnetic"}, "notes_on_the_results": {"notes": ["No hyperfine field is given, since in our tests at Eu and Gd its contact part was 3 to 8 times the whole measured field.", "The remaining notes are on the crystal's structure and ground state.", "Going by its formulas, the lowest mixture of competing phases holds more trivalent Eu than the crystal does. r²SCAN binds that ion too weakly, and so puts the crystal too low against that mixture."]}, "run_times": {"this_property": ["r²SCAN single point with electric field gradients (20 atoms, 160 k-points, spin-polarised): 77 s on 16 vCPUs (Intel Xeon)."]}}